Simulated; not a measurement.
{"formula": "MnRhGe", "space_group": "Ima2", "property": "phonon-limited electrical resistivity", "method": {"name": "An attempt at harmonic phonons and their coupling to each spin's electrons by linear response in PBEsol, without spin–orbit coupling", "program": "dft", "known_error": "It leaves out magnons and disorder of the spins, and in our tests it gave 0.24 to 0.79 times the measured resistivities of seven magnets that are ordered at 300 K, and Fe's current a polarisation of 21%, against 77% measured in a film (arXiv:2412.20531)."}, "notes": ["It's in PBEsol since we don't run r²SCAN's linear response on magnets.", "The remaining notes are on the crystal's structure and ground state.", "r²SCAN can give a metal moments that are too large, or that the real one lacks, and can choose the wrong order.", "r²SCAN's large moments on Mn made several metals' volumes over 5% too large in our tests."], "values": {"resistivity_300K_microohm_cm": null}, "structure": {"cell": {"a": 7.172, "b": 11.254, "c": 6.553}, "sites": [["Mn", "4b", 0.25, 0.0072, 0], ["Mn", "4b", 0.25, 0.2163, 0.3717], ["Mn", "4b", 0.25, 0.6935, 0.8926], ["Rh", "4a", 0, 0, 0.3358], ["Rh", "8c", 0.0301, 0.6281, 0.223], ["Ge", "4b", 0.25, 0.0245, 0.5943], ["Ge", "8c", 0.0043, 0.6672, 0.5917]], "relaxed_in": "r²SCAN", "starting_structure": "a measured one from the Crystallography Open Database"}, "ground_state": {"method": "r²SCAN", "program": "dft", "energy_above_hull_meV_per_atom": 0, "magnetic_order": "ferromagnetic"}, "notes_on_the_results": {"notes": ["No value is given. In PBEsol it has an imaginary harmonic phonon, of 6.0i meV at q = (0, 0, 0.67) in the reciprocal axes of the cell that is given. In this magnetic order the crystal may distort, or be held by its atoms' own motion, or the functional may be wrong. In that phonon, Rh has 51% of the atoms' mean square displacement, Ge 33% and Mn 16%. That displacement is 51% along a and 40% along c. Of the mean square motion between Rh and its nearest neighbours (Ge), 1% is along the bonds and the rest across them. The run stops at the first phonon past about 2.5i meV, so any that it hadn't reached may be more strongly imaginary. For the linear response, the crystal was first relaxed again in PBEsol, where its volume is 3.9% smaller. The moments within its atoms' spheres are 11% below the ground state's, and its net moment is 3.76 μB per formula unit, against the ground state's 4.04."]}, "run_times": {"this_property": ["PBEsol single point (18 atoms, 32 k-points, spin-polarised): 42 s on 4 vCPUs (Intel Xeon).", "PBEsol single point (18 atoms, 384 k-points, spin-polarised): 47 s on 16 vCPUs (AMD EPYC).", "PBEsol relaxation (18 atoms, 144 k-points, spin-polarised, 6 steps): 44 s on 16 vCPUs (Intel Xeon).", "PBEsol DFPT electron–phonon coupling with its ground state and Boltzmann resistivity, stopped early after an imaginary phonon (18 atoms, 243 k-points, 9-point q-mesh, spin-polarised): 8.6 h on 60 vCPUs (Intel Xeon).", "Together these used 515 vCPU-hours."]}}